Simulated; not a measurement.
{"formula": "Ti2AlN", "space_group": "R-3m", "property": "surface energy and work function", "of": {"face": "(1 0 -1 1)", "termination": "half a plane of Al, with Ti at 0.57 Å beneath it as cut"}, "method": {"name": "r²SCAN on a slab", "program": "dft", "known_error": "In our r²SCAN tests, work functions were 0.2 eV too low on average and up to 0.7 (37 faces of 16 crystals), and five elements' mean surface energies within 21% of measurement; compounds' are untested."}, "notes": ["The surface stress is rough: in our test on one face of a metal, it went from 0.8 to 1.9 N/m with the mesh and the thickness.", "The cut leaves half of one plane on each side, and a face that ends in a whole plane can have very different values.", "The cut breaks 29.1 Ti–Ti (2.90 to 2.97 Å), 14.5 Ti–Al (2.85 Å), 9.7 Al–Al (2.97 Å) and 9.7 Ti–N (2.08 Å) bonds per nm², for the two new faces together.", "The slab is bare and stoichiometric. A learned potential (PET-OMat) chose its cut and starting positions, from which r²SCAN relaxed it. A reconstruction may have been missed, and no other thickness was tried."], "caution": "The crystal's structure or ground state is in some doubt; see the notes after the results.", "values": {"surface_energy_J_per_m2": 2.14, "work_function_eV": 3.71, "tensile_surface_stress_averaged_over_directions_N_per_m": 1.2, "outer_atoms_move_out_from_slab_middle_A": {"Al": -0.32}}, "structure": {"cell": {"a": 2.973, "c": 20.651}, "sites": [["Ti", "6c", 0, 0, 0.2231], ["Al", "3a", 0, 0, 0], ["N", "3b", 0, 0, 0.5]], "relaxed_in": "r²SCAN", "starting_structure": "a calculated one from the Alexandria database", "slab": {"atoms": 48, "thickness_A": 15.3, "surface_cell": {"a": 2.97, "b": 13.87, "gamma": 90.0}}}, "ground_state": {"method": "r²SCAN", "program": "dft", "energy_above_hull_meV_per_atom": 68, "magnetic_order": "none"}, "notes_on_the_results": {"notes": ["Another cut of this face gives 2.15 J/m², as the mean of its two sides.", "The remaining notes are on the crystal's structure and ground state.", "The crystal lies 68 meV per atom above another structure of this formula, one from the Materials Project in space group P6_3/mmc."]}, "run_times": {"this_property": ["The learned potential PET-OMat, first guess at the structure, which DFT may not use (4 atoms): 13 s on 4 vCPUs (AMD EPYC).", "The learned potential PET-OMat, screening and relaxations of candidate slabs, 3 runs (at most 112 atoms): from 21 s (1 face) to 90 s (13 faces) on 16 vCPUs, summing to 2.5 min.", "r²SCAN relaxation in a fixed cell, 3 runs (cell with vacuum, 5 steps): from 24 s (28 atoms, 65 k-points) to 72 s (24 atoms, 78 k-points) on 16 vCPUs (AMD EPYC), summing to 2.6 min.", "r²SCAN relaxation in a fixed cell (8 atoms, 169 k-points, cell with vacuum, 4 steps): 18 s on 4 vCPUs (AMD EPYC).", "r²SCAN single point, 4 runs: from 20 s (8 atoms, 1,976 k-points) to 72 s (48 atoms, 76 k-points, cell with vacuum) on 16 vCPUs (AMD EPYC), summing to 2.8 min.", "r²SCAN single point, 4 runs: from 16 s (4 atoms, 3,610 k-points) to 56 s (4 atoms, 4,408 k-points) on 4 vCPUs (AMD EPYC), summing to 2.0 min.", "Together these used 2.3 vCPU-hours.", "These runs were for 4 cuts of its faces together."]}}